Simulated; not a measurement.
{"formula": "YGaTe2", "space_group": "R-3m", "property": "orbital make-up of the electronic states", "method": {"name": "r²SCAN+rVV10, with Löwdin's projections of the states", "program": "our DFT code", "known_error": "In our tests on 61 crystals, our DFT code and VASP agreed within 0.05 eV on a centre and 1 point on a share nine times in ten, but another choice of orbitals often changes a share by 10 to 60% of itself, and typically moves a centre by 0.1 eV, or by 0.3 for an early metal's d and 0.7 for a metal's p."}, "notes": ["Our DFT code projects the states on free atoms' orbitals, made orthogonal by Löwdin's method, and our own script averages over energy, so counts and shares are approximate.", "A shell's centre is the mean energy of the middle 80% of its filled states, over all its element's atoms, and its marks are the means around their 10% and 90% points. Its count includes its share of the bonds, so a formally empty shell has one too.", "Energies are from the Fermi level, and states are counted down to −17 eV. A shell may have gaps between its marks, so its centre is a mean and needn't be a level. Weight in a distant band can pull a mark far out, and the centre too.", "Densities of states are of both spins, and are converged to about 5%, except beside narrow peaks and in dips. Those at the Fermi level are averaged over about 0.1 eV, so beside a steep edge they take in its tail.", "The rest of the states lies in shells that aren't named, such as most elements' outer s, or in no orbital, as between the atoms. Most metals' empty p shells aren't projected on, so their neighbours' counts and shares take in part of that weight.", "The d shell of Y is wide enough to take in part of the neighbours' states, so its weight in the filled states and at the Fermi level can be too high.", "These states are calculated without spin–orbit coupling, which would split Te 5p."], "caution": "The crystal's structure or ground state is in some doubt; see the notes after the results.", "structure": {"cell": {"a": 4.343, "c": 22.522}, "sites": [["Y", "3a", 0, 0, 0], ["Ga", "3b", 0, 0, 0.5], ["Te", "6c", 0, 0, 0.2534]], "relaxed_in": "r²SCAN+rVV10", "starting_structure": "a calculated one from the Alexandria database"}, "values": {"filled_shells": {"Y 4d": {"electrons_per_atom": 1.9, "centre_eV": null, "lower_mark_eV": null, "upper_mark_eV": -1.8}, "Ga 4s": {"electrons_per_atom": 1.9, "centre_eV": -4.92, "lower_mark_eV": -7.3, "upper_mark_eV": -1.6}, "Ga 4p": {"electrons_per_atom": 1.2, "centre_eV": null, "lower_mark_eV": null, "upper_mark_eV": -2.8}, "Te 5s": {"electrons_per_atom": 1.7, "centre_eV": -11.96, "lower_mark_eV": -12.4, "upper_mark_eV": -10.4}, "Te 5p": {"electrons_per_atom": 4.5, "centre_eV": -3.47, "lower_mark_eV": -5.6, "upper_mark_eV": -2.1}}, "states_at_the_fermi_level_per_eV_per_atom": 0.014, "mean_states_per_eV_per_atom_in_ranges_from_the_fermi_level": {"−1.5 to 0 eV": 0.08, "−0.3 to 0 eV": 0.006, "0 to 0.3 eV": 0.14, "0 to 1.5 eV": 0.55}, "shares_at_the_fermi_level_percent": {"Y 4d": 77, "Te 5p": 10, "Ga 4s": 2, "Te 5s": 1, "the rest": 10}, "states_at_the_fermi_level_per_eV_per_atom_of_its_element": {"Y 4d": 0.042, "Ga 4s": 0.001, "Ga 4p": 0.0, "Te 5s": 0.0, "Te 5p": 0.003}}, "ground_state": {"method": "r²SCAN+rVV10", "program": "our DFT code", "energy_above_hull_meV_per_atom": 92, "magnetic_order": "none"}, "notes_on_the_results": {"notes": ["Part of Y 4d lies far down, among the s bands, which pull its lower mark down to −10.2 eV, and can pull its centre too, which comes out at −3.78 eV, so neither is given as a value.", "Part of Ga 4p lies far down, among the s bands, which pull its lower mark down to −12.0 eV, and can pull its centre too, which comes out at −5.38 eV, so neither is given as a value.", "Within 1.5 eV of the Fermi level the density of states, per eV and atom and averaged over about 0.1 eV, is highest (1.24) at the upper end of that range. Within 1.5 eV of the Fermi level it is lowest (0.006) at −0.15 eV.", "The remaining notes are on the crystal's structure and ground state.", "The ground state's bands, in r²SCAN+rVV10, touch or overlap only slightly, and that functional can close a real gap."]}, "run_times": {"this_property": ["Our DFT code, r²SCAN+rVV10 single point with density of states (4 atoms, 10×10×10 k-mesh, 18×18×18 k-mesh for the density of states): 11 s on 16 vCPUs (AMD EPYC)."]}}